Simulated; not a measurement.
{"formula": "Mn2NiCuN", "space_group": "P4/mmm", "property": "magnetic ground state among collinear orders", "method": {"name": "r²SCAN", "program": "dft", "known_error": "On metals of V to Ni other than oxides and halides in our tests, it told rightly whether a magnet has a net moment or is an antiferromagnet in 82 of 96, made strong magnets' net moments 14% too large on average, and gave moments to 13 of 22 that have no magnetic order. Its competing phases and elements may have used any of our builds. Put on one zero, their energies agreed within 0.13 meV per atom in nine of ten, but about one magnetic run in fifty ended in another state."}, "notes": ["The moments are spins alone, and a site's is that within a sphere whose radius is about 0.4 of its atom's shortest bond.", "Plain r²SCAN's moments in the antiferromagnetic metals that we tested were about right where the measured ones are large, but 1 to 2 μB too high where those are about 2 μB or less. Plain r²SCAN also gives moments, small or large, to many metals that have no magnetic order.", "r²SCAN's large moments on Mn made several metals' volumes over 5% too large in our tests."], "caution": "Some of these results are doubtful; see the notes after them.", "structure": {"cell": {"a": 3.913, "c": 3.727}, "sites": [["Mn", "2e", 0, 0.5, 0.5], ["Ni", "1a", 0, 0, 0], ["Cu", "1c", 0.5, 0.5, 0], ["N", "1b", 0, 0, 0.5]], "relaxed_in": "r²SCAN", "starting_structure": "a calculated one from the Alexandria database"}, "values": {"magnetic_order": "antiferromagnetic", "kind_of_order_is_decided_in_this_method": true, "net_moment_μB_per_formula_unit": 0.0, "site_moments_μB": {"Mn": [3.15, -3.15]}, "list_of_orders": [{"order": "the ground state's order (spins opposed in all of the Mn–Mn pairs at 2.79 Å, all at 3.72 Å and none of the bridged Mn–Mn pairs at 3.94 Å)", "energy_meV_per_magnetic_atom": -78}, {"order": "spins opposed in none of the Mn–Mn pairs at 2.79 Å, all at 3.72 Å and none of the bridged Mn–Mn pairs at 3.94 Å", "energy_meV_per_magnetic_atom": -27}, {"order": "parallel spins", "energy_meV_per_magnetic_atom": 0}, {"order": "spins opposed in half of the Mn–Mn pairs at 2.79 Å, none at 3.72 Å and all of the bridged Mn–Mn pairs at 3.94 Å", "energy_meV_per_magnetic_atom": 7.4}]}, "ground_state": {"method": "r²SCAN", "program": "dft", "energy_above_hull_meV_per_atom": 68}, "notes_on_the_results": {"notes": ["By their coarse meshes of k-points, the list's energies can be several meV off.", "Spins are opposed in all of the Mn–Mn pairs at 2.77 Å and in all at 3.73 Å. The pairs that N bridges at over 140° are Mn–N–Mn at 3.91 Å (180°), all parallel.", "This is the lowest state found from nine collinear starts. The list's distances and energies, per Mn, are from rougher runs with fewer k-points, on the structure relaxed from parallel spins. With the two compared states relaxed and with the full k-points, this state lies 79 meV per Mn below parallel spins. The list leaves out further states, from +16.9 up."]}}